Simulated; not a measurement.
{"title": "Selective deposition: binding and first reactions of SiMe₃(NMe₂) [(dimethylamino)trimethylsilane] on amorphous SiO₂ with 4.1 OH per nm²", "notation": "A star marks what is bound to the surface. Me is methyl and NMe₂ is dimethylamido.", "series": [{"series": "Selective deposition: SiMe₃(NMe₂) [(dimethylamino)trimethylsilane] on each surface", "what_changes": "the surface"}, {"series": "Selective deposition: each inhibitor on amorphous SiO₂ with 4.1 OH per nm²", "what_changes": "the inhibitor"}], "method": {"slab": "The slab was cut from a glass that the learned potential PET-MAD-S 1.6 quenched from the melt, and that r²SCAN+rVV10 relaxed to zero stress. Its lower part is held, and the cut bonds there are capped with H or OH. That potential chose which silanols to condense, and annealed the top, and r²SCAN+rVV10 then chose among several forms. For this record DFT relaxed all but the 34 held atoms of the slab's 101 (Si₂₉H₁₂O₆₀), in a periodic cell of 12.05 by 12.04 Å at 91° (1.45 nm²) that is 30 Å high.", "dft": "Plane-wave PAW DFT, with a cutoff of 540 eV (around which the plane waves fade out), the Γ point alone, Gaussian smearing of 0.01 eV and a dipole correction. Each gas is one molecule in a box, at the same cutoff. Structures were converged on r²SCAN+rVV10's own forces, to 0.03 eV/Å unless a doubt says otherwise, by our optimiser, in which a learned potential only chooses the next point. Each energy is then a single point with a search for lower electronic states, magnetic ones included. The values in HSE06-D3(BJ), optB88-vdW, rev-vdW-DF2 and ωB97M-V are such single points on r²SCAN+rVV10's structures, and not those methods' own minima or saddles.", "search_for_poses": "Poses of the whole molecule were proposed by the learned potential PET-MAD-S 1.6.0 and another learned potential, from 240 starts and by brief heating. DFT relaxed 6 of the lowest. The bound state is the lowest that stayed whole, of those and of the reactions' own starts, and a lower one may exist.", "search_for_reactions": "The sorts of reaction were chosen by rule, from the molecule's groups and the face's sites. Each was searched with the potential PET-MAD (PET-MAD-S 1.6, learned from r²SCAN without spin), with D3(BJ) added, from many docked starts at a few sites of each kind and from the lowest poses, by climbing from half-made bonds and by driving them. A second search with a learned potential proposed further paths. DFT followed the likeliest paths of the likeliest sorts, going by their tops and by how firmly their products are held. A product is its own path's, and a lower one may lie at another site. No barrier was searched for between the gas, the bound state and a path's own start. A lower path, or another reaction altogether, may exist.", "warnings": "The optimiser's points go through the program's interface for dynamics, which can warn of a trajectory's energy whenever the search jumps to an unrelated structure. A real change of electronic state at a given structure shows against its single point, and is then listed as a doubt.", "states": "All of these are r²SCAN+rVV10's, unless a key names another method. An atom's number is its place in the cell, and a bonded neighbour is any atom within about 1.3 times the sum of the covalent radii, which at a saddle can be a mere contact. An imaginary wavenumber is from DFT's curvature along a direction that the optimiser's model gave, so its size is a lower limit. A slab's gap and edges are those of the whole thin slab at its k-points, surface states and underside included, so they aren't the material's own. Where a molecule has no bound empty level, its LUMO is a state of its box. The dipole is the whole cell's, and is positive where its positive end is on top. Lists of vibrations hold the other atoms still, and so can give a smaller imaginary one. Positions are those of the molecule and the atoms that hold it, with the vacuum along +z."}, "known_errors": ["This method's transition states missed our check against measurements: r²SCAN+rVV10 put 18 of 19, mostly of small molecules on silicon and metals, lower against the gas than experiments do, and was off by 0.38 eV on average (76% of their mean size, or 3.7 decades in a rate at 250 °C), and rev-vdW-DF2 by 0.30 eV (59%). A second check judged r²SCAN+rVV10's mean errors by pass marks that we fixed beforehand. Its measurements are mostly of small molecules, and its desorptions mostly of weakly bound ones, near 200 K. The 55 free-energy barriers to desorption from metals were 22% off, mostly too high, which passes, but is no better than guessing one value for all (rev-vdW-DF2 was 30% off, mostly too low, and misses). Without Au and Ag r²SCAN+rVV10's error is 32%, which would miss. The 31 on bare oxides and graphite were 18% off, which passes (rev-vdW-DF2 was 29% off, and misses). The 20 prefactors of desorption were 1.5 decades off, mostly too high, which only just passes, but is no better than guessing one value for all. The 16 free-energy barriers to a first reaction on metals were 26% off, mostly too low, which misses (rev-vdW-DF2 was 26% off, mostly too low, and misses). The 14 free-energy barriers to a layer's decomposition on metals were 51% off, mostly too high, which misses, and is no better than guessing one value for all (rev-vdW-DF2 was 50% off, and misses). The worst was four times too high, in a perfect layer that left its fragments no free site, and 3 more layers gave no value. The 10 chances that a precursor reacts at a collision were 4.2 decades off, too high in 8, which misses, and is no better than guessing one value for all (rev-vdW-DF2 was 4.0 decades off, too high in 8, and misses). About half of those references are our estimates from the dose that saturates a face, whereas the calculation is for its best site. The 12 chances that H₂ or CH₄ reacts at a collision with a metal were 1.6 decades off, too high in 12, which passes (rev-vdW-DF2 was 1.0 decades off, too high in 10, and passes). The 43 full layers' densities were 27% off, which misses. On metals the outcome was right for 42 of 43 molecules that react on heating, and 18 of 27 that leave whole, which misses. Another 5 of its slowest cases hadn't ended. No rate was checked for a precursor of Mo, Ru or Hf, on a native oxide, or for any precursor on a layer.", "In r²SCAN+rVV10, 39 bound states moved by 0.02 eV on average (1% of the binding), and by 0.2 eV at most. The tops of 34 fastest reactions moved by 0.11 eV (11% of the barrier): four were lower by 0.1 to 0.5 eV, and three were higher, the worst by 0.8 and 1.2 eV. Once a slower reaction's top fell by 0.5 eV, which made it the fastest. Both searches share their potentials and their rules for sites, so they can miss the same path.", "Outside the rates, energies are electronic ones, extrapolated to no smearing, with no zero-point, thermal or entropy terms and no spin–orbit coupling. They hold for this slab and coverage, and the slab's size wasn't varied for this case.", "The face is one ideal slab, without steps, defects or impurities other than any that its description names, and it carries one such molecule in each cell.", "These are calculated steps on ideal slabs, and no forecast of whether or where a film grows, even where the methods agree. A rule that we built on such steps called 22 of 50 published cases of selective deposition rightly (44%), where always saying “no selectivity” gets 25.", "The SiO₂ slab isn't in its lowest form. The values here count from the slab as it was prepared, unless they say otherwise."], "doubts": ["This is one patch of 1.5 nm² of one glass, whose sites differ from each other and from other patches'. It has strained small rings, and hollows about 5 Å deep."], "binding": {"value": {"quantity": "adsorption energy, which is negative where it binds. With its sign turned it's the barrier to desorption, if none lies in the way of adsorption", "eV": {"r²SCAN+rVV10": -1.08, "HSE06-D3(BJ)": -1.18, "optB88-vdW": -1.3, "rev-vdW-DF2": -1.06, "ωB97M-V": -1.06}, "agreement": "The slab's 5 methods with dispersion agree on the sign, and span 0.24 eV, or 22% of r²SCAN+rVV10's value."}, "relaxed_poses_above_the_lowest_in_r²SCAN+rVV10_eV": "0.00, 0.01, 0.01, 0.33, 0.33, 0.36. These are the relaxations' own energies, before any search for a lower magnetic state.", "held_by": "1 hydrogen bond between its N and the face's H", "shortest_distances_Å": {"its N to the face's H": 1.61}, "its_most_stretched_bond": "Si–N, by 3%", "states": {"the surface alone": {"bonded_neighbours_Å": {"H101": "O100 0.96"}, "bader_charges_e": {"H101": 0.62}, "gap_eV": {"r²SCAN+rVV10": 6.22, "HSE06-D3(BJ)": 7.34}, "band_edges_from_the_vacuum_eV": {"r²SCAN+rVV10": {"highest_filled": -8.15, "lowest_empty": -1.93}, "HSE06-D3(BJ)": {"highest_filled": -9.09, "lowest_empty": -1.75}}, "dipole_e_Å": -0.49}, "the free molecule": {"bonded_neighbours_Å": {"Si102": "N116 1.73, C103 1.87, C107 1.87, C111 1.88", "C115": "H118 1.09, H119 1.10, H120 1.10, N116 1.45", "N116": "C115 1.45, C117 1.45, Si102 1.73"}, "bader_charges_e": {"Si102": 3.02, "C115": 0.4, "N116": -1.51}, "homo_lumo_gap_eV": {"r²SCAN+rVV10": 4.76, "HSE06-D3(BJ)": 5.12}}, "the bound molecule": {"bonded_neighbours_Å": {"H101": "O100 1.04", "Si102": "N116 1.79, C103 1.86, C107 1.87, C111 1.87", "C115": "H119 1.09, H120 1.09, H118 1.10, N116 1.47", "N116": "C117 1.47, C115 1.47, Si102 1.79"}, "bader_charges_e": {"H101": 0.63, "Si102": 3.0, "C115": 0.34, "N116": -1.45, "sum over the atoms from the gas": 0.12}, "gap_eV": {"r²SCAN+rVV10": 4.7, "HSE06-D3(BJ)": 5.6}, "dipole_e_Å": -0.26}}, "vibrations": {"method": "r²SCAN+rVV10, harmonic, with imaginary wavenumbers written as negative", "moving_atoms": "C5H16NSi", "zero_point_energy_less_the_reactants_eV": 0.04, "wavenumbers_per_cm": [3138, 3111, 3106, 3102, 3101, 3093, 3090, 3082, 3056, 3052, 3022, 3015, 2999, 2984, 2978, 2274, 1511, 1496, 1492, 1478, 1472, 1456, 1455, 1451, 1446, 1441, 1434, 1431, 1285, 1282, 1276, 1262, 1252, 1184, 1141, 1115, 1068, 1058, 933, 876, 854, 849, 770, 756, 699, 695, 679, 658, 581, 414, 354, 329, 274, 259, 243, 231, 213, 207, 182, 181, 161, 117, 108, 92, 79, 59, 42, 34, 20]}, "positions_Å": "O100 11.25 5.27 15.79; H101 12.14 4.94 16.23; Si102 14.78 3.67 16.63; C103 15.79 4.80 15.56; H104 16.31 5.57 16.15; H105 16.57 4.21 15.06; H106 15.22 5.30 14.79; C107 15.83 3.09 18.07; H108 15.32 2.36 18.69; H109 16.14 3.92 18.70; H110 16.74 2.63 17.68; C111 14.18 2.18 15.68; H112 13.87 1.38 16.37; H113 14.99 1.77 15.07; H114 13.35 2.43 15.01; C115 12.51 3.72 18.14; N116 13.33 4.53 17.22; C117 13.64 5.83 17.85; H118 13.02 3.52 19.08; H119 12.23 2.78 17.66; H120 11.58 4.26 18.36; H121 14.18 5.71 18.79; H122 12.70 6.36 18.05; H123 14.23 6.44 17.17"}, "reactions": [{"sort": "exchange of its NMe₂ with the face's O–H", "equation": "O–H* + SiMe₃(NMe₂) → O–SiMe₃* + HNMe₂", "outcome": "A separate search of ours, for the same reaction on this slab, found a lower path, at another site. The top that is given is its highest saddle. That path's product is the one given on the surface. Any doubts or notes on a saddle or a path are the first search's. The by-product was then taken away and the rest relaxed by DFT, with no saddle for its leaving searched for.", "doubts": ["Some of these results are doubtful; see the notes after them."], "values": [{"quantity": "barrier, from the bound molecule to the approximate top", "eV": {"r²SCAN+rVV10": 0.45, "HSE06-D3(BJ)": 0.54, "optB88-vdW": 0.43, "rev-vdW-DF2": 0.48, "ωB97M-V": 0.38}, "agreement": "The slab's 5 methods with dispersion span 0.16 eV, or 36% of r²SCAN+rVV10's value."}, {"quantity": "energy of the approximate top, from the reactants apart", "eV": {"r²SCAN+rVV10": -0.64, "HSE06-D3(BJ)": -0.64, "optB88-vdW": -0.87, "rev-vdW-DF2": -0.59, "ωB97M-V": -0.68}, "agreement": "The slab's 5 methods with dispersion agree on the sign, and span 0.28 eV, or 44% of r²SCAN+rVV10's value."}, {"quantity": "reaction energy with all the products on the surface, from the reactants apart", "eV": {"r²SCAN+rVV10": -1.5, "HSE06-D3(BJ)": -1.56, "optB88-vdW": -1.68, "rev-vdW-DF2": -1.39, "ωB97M-V": -1.54}, "agreement": "The slab's 5 methods with dispersion agree on the sign, and span 0.29 eV, or 19% of r²SCAN+rVV10's value."}, {"quantity": "reaction energy with the by-product in the gas, from the reactants apart", "eV": {"r²SCAN+rVV10": -0.99, "HSE06-D3(BJ)": -1.01, "optB88-vdW": -1.02, "rev-vdW-DF2": -0.92, "ωB97M-V": -1.0}, "agreement": "The slab's 5 methods with dispersion agree on the sign, and span 0.10 eV, or 10% of r²SCAN+rVV10's value."}, {"quantity": "desorption energy of the by-product, which includes the surface's relaxation afterwards, with no barrier searched for", "eV": {"r²SCAN+rVV10": 0.51, "HSE06-D3(BJ)": 0.54, "optB88-vdW": 0.66, "rev-vdW-DF2": 0.47, "ωB97M-V": 0.54}, "agreement": "The slab's 5 methods with dispersion agree on the sign, and span 0.19 eV, or 37% of r²SCAN+rVV10's value."}], "states": [{"state": "the approximate top", "lengths_Å": {"H99–N116": 1.02, "Si102–O98": 1.93, "O98–H99": 2.16, "Si102–N116": 2.1}, "bonded_neighbours_Å": {"O98": "Si74 1.59, Si102 1.93", "H99": "N116 1.02", "Si102": "C107 1.87, C103 1.89, C111 1.92, O98 1.93, N116 2.10", "N116": "H99 1.02, C117 1.48, C115 1.48, Si102 2.10"}, "bader_charges_e": {"O98": -1.63, "H99": 0.4, "Si102": 2.99, "N116": -1.18}, "gap_eV": {"r²SCAN+rVV10": 4.34, "HSE06-D3(BJ)": 5.18}, "dipole_e_Å": -0.62}, {"state": "the products together on the surface", "bonded_neighbours_Å": {"O98": "Si74 1.61, Si102 1.70", "H99": "N116 1.01", "Si102": "O98 1.70, C111 1.85, C107 1.85, C103 1.86", "N116": "H99 1.01, C117 1.45, C115 1.46"}, "bader_charges_e": {"O98": -1.67, "H99": 0.35, "Si102": 3.04, "N116": -1.03}, "gap_eV": {"r²SCAN+rVV10": 3.49, "HSE06-D3(BJ)": 4.44}, "dipole_e_Å": -0.34}, {"state": "the product without its by-product", "bonded_neighbours_Å": {"O98": "Si74 1.61, Si102 1.69", "Si102": "O98 1.69, C107 1.85, C111 1.85, C103 1.86"}, "bader_charges_e": {"O98": -1.67, "Si102": 3.04}, "gap_eV": {"r²SCAN+rVV10": 5.97, "HSE06-D3(BJ)": 6.84}, "dipole_e_Å": -0.2}], "vibrations_at_its_top": {"method": "r²SCAN+rVV10, harmonic, with imaginary wavenumbers written as negative", "moving_atoms": "C5H16NOSi", "zero_point_energy_less_the_reactants_eV": 0.14, "wavenumbers_per_cm": [3461, 3166, 3146, 3125, 3122, 3112, 3109, 3105, 3105, 3091, 3078, 3038, 3033, 3026, 3018, 3011, 1505, 1502, 1494, 1488, 1475, 1465, 1462, 1458, 1454, 1446, 1445, 1441, 1427, 1295, 1287, 1270, 1260, 1239, 1126, 1071, 1061, 1028, 913, 883, 861, 841, 825, 789, 752, 699, 671, 628, 609, 484, 453, 432, 375, 363, 289, 277, 258, 238, 228, 224, 198, 190, 179, 163, 153, 135, 109, 87, 47, 41, 21, -82]}, "positions_Å": {"the approximate top": "Si74 7.35 1.92 14.88; O98 7.05 2.95 16.05; H99 5.78 4.19 14.83; O100 11.30 5.28 15.84; H101 10.43 4.88 15.97; Si102 5.54 3.30 17.20; C103 5.85 1.61 17.98; H104 6.90 1.35 18.06; H105 5.40 1.59 18.98; H106 5.36 0.82 17.41; C107 6.40 4.72 18.06; H108 5.85 5.01 18.95; H109 6.52 5.61 17.44; H110 7.41 4.42 18.37; C111 3.71 3.41 17.74; H112 3.19 4.35 17.55; H113 3.71 3.27 18.83; H114 3.10 2.60 17.33; C115 4.05 3.19 14.60; N116 4.92 4.12 15.36; C117 4.31 5.46 15.38; H118 4.45 2.18 14.64; H119 3.97 3.51 13.56; H120 3.06 3.20 15.05; H121 4.92 6.14 15.98; H122 3.31 5.40 15.79; H123 4.24 5.85 14.36", "the product without its by-product": "Si74 7.40 1.84 14.84; O98 7.25 2.80 16.13; O100 11.26 5.29 15.85; H101 10.37 4.92 15.99; Si102 6.80 2.51 17.73; C103 7.70 0.98 18.28; H104 8.79 1.10 18.19; H105 7.48 0.75 19.33; H106 7.42 0.11 17.69; C107 7.33 4.02 18.66; H108 7.09 3.92 19.72; H109 6.83 4.91 18.29; H110 8.41 4.19 18.58; C111 4.96 2.27 17.76; H112 4.45 3.16 17.39; H113 4.61 2.09 18.78; H114 4.66 1.42 17.15"}, "notes_on_the_results": {"doubts": ["Its top is a saddle that a separate search of ours found, and wasn't converged again here.", "At saddle 2 none of the step's own bonds is clearly forming or breaking: each is either well beyond a bond's length or little changed by the unstable mode, in which H106 moves most. So it's either a very loose saddle or that of another motion on the way, such as a group's turning. Values that rest on it are this path's, and a better path may lie lower."]}}], "rates": {"about": "Rates are by transition-state theory, from each named method's energies on r²SCAN+rVV10's structures, with a value for each temperature. The spread is the range of the methods' logarithms. rev-vdW-DF2 and optB88-vdW are close kin, so their agreement shows little. Gases are ideal, with their translation, rigid rotation, symmetry number and spin. Calculated vibrations are r²SCAN+rVV10's harmonic ones, of the whole molecule and of the surface's light atoms that it engages. A small imaginary one counts as real, and any under 50 cm⁻¹ is raised to that. Every site is taken to cover 0.2 nm², to match the calculated one, to ignore its neighbours and to trap each molecule that strikes it while it's empty. Desorption follows from that by detailed balance. “At once” marks a constant over kT/h, about 10¹³ s⁻¹, where this theory fails and no spread is given. A reaction's rate is how fast an unreacted site is converted for good, if that were its only reaction. A product can fall back until its by-product leaves, or until a further step uses it up, which is assumed to take a second. Only the time that a site spends unreacted is counted, so a rate can exceed that step's. The rate includes the wait for a molecule, so it can't exceed the collisions, and methods that all reach that limit may still differ on the barrier. Tunnelling, other conformers and a weakly bound molecule's free gliding are left out, so the spread isn't the whole error. These are single steps on an ideal face, and not rates of growth.", "celsius": [150, 250, 350, 450], "gas_pressure_Pa": 10, "log10_collisions_with_a_site_per_second": [4.4, 4.3, 4.3, 4.3], "the_whole_molecule": {"vibrations": "calculated", "entropy_of_adsorption_J_per_mol_K_at_250_C_and_1_bar": -198, "desorption": {"log10_prefactor_per_second_at_250_C": 18.4, "arrhenius_activation_energy_eV_at_250_C": {"r²SCAN+rVV10": 1.0, "rev-vdW-DF2": 0.98, "optB88-vdW": 1.21, "HSE06-D3(BJ)": 1.09, "ωB97M-V": 0.97}, "log10_rate_constant_per_second": {"r²SCAN+rVV10": [6.5, 8.8, 10.3, 11.4], "rev-vdW-DF2": [6.8, 9.0, 10.5, 11.6], "optB88-vdW": [4.0, 6.7, 8.6, 9.9], "HSE06-D3(BJ)": [5.4, 7.9, 9.6, 10.8], "ωB97M-V": [6.9, 9.1, 10.6, 11.6], "spread": [2.9, 2.4, 2.0, 1.7]}}, "log10_share_of_sites_taken_if_it_did_not_react": {"r²SCAN+rVV10": [-2.1, -4.5, -6.1, -7.2], "rev-vdW-DF2": [-2.4, -4.7, -6.2, -7.3], "optB88-vdW": [-0.1, -2.4, -4.3, -5.7], "HSE06-D3(BJ)": [-1.1, -3.6, -5.3, -6.5], "ωB97M-V": [-2.5, -4.8, -6.3, -7.4], "spread": [2.4, 2.4, 2.0, 1.7]}}, "reactions": [{"equation": "O–H* + SiMe₃(NMe₂) → O–SiMe₃* + HNMe₂", "note": "An approximate top stands in for its transition state, so its rate is rough.", "vibrations": "calculated", "over_its_transition_state_from_the_bound_molecule": {"log10_prefactor_per_second_at_250_C": 12.1, "arrhenius_activation_energy_eV_at_250_C": {"r²SCAN+rVV10": 0.55, "rev-vdW-DF2": 0.58, "optB88-vdW": 0.53, "HSE06-D3(BJ)": 0.64, "ωB97M-V": 0.48}, "log10_rate_constant_per_second": {"r²SCAN+rVV10": [5.6, 6.8, 7.7, 8.3], "rev-vdW-DF2": [5.2, 6.5, 7.4, 8.1], "optB88-vdW": [5.8, 7.0, 7.8, 8.4], "HSE06-D3(BJ)": [4.4, 5.9, 6.9, 7.6], "ωB97M-V": [6.4, 7.5, 8.2, 8.8], "spread": [2.0, 1.6, 1.3, 1.2]}}, "log10_reverse_rate_constant_per_second": {"r²SCAN+rVV10": [-0.8, 1.3, 2.7, 3.7], "rev-vdW-DF2": [-0.1, 1.8, 3.1, 4.1], "optB88-vdW": [-0.2, 1.8, 3.1, 4.0], "HSE06-D3(BJ)": [-1.5, 0.7, 2.2, 3.3], "ωB97M-V": [-0.8, 1.3, 2.7, 3.7], "spread": [1.4, 1.1, 0.9, 0.8]}, "desorption_of_its_by_product": {"log10_prefactor_per_second_at_250_C": 15.7, "arrhenius_activation_energy_eV_at_250_C": {"r²SCAN+rVV10": 0.4, "rev-vdW-DF2": 0.36, "optB88-vdW": 0.55, "HSE06-D3(BJ)": 0.43, "ωB97M-V": 0.43}, "log10_rate_constant_per_second": {"r²SCAN+rVV10": [10.9, 11.8, 12.4, 12.9], "rev-vdW-DF2": [11.4, 12.2, 12.7, 13.1], "optB88-vdW": [9.1, 10.4, 11.2, 11.8], "HSE06-D3(BJ)": [10.5, 11.5, 12.2, 12.6], "ωB97M-V": [10.5, 11.5, 12.2, 12.6], "spread": [2.3, 1.8, 1.5, 1.3]}}, "log10_chance_that_a_colliding_molecule_reacts_before_it_leaves": {"r²SCAN+rVV10": [-1.0, -2.0, -2.7, -3.1], "rev-vdW-DF2": [-1.6, -2.5, -3.1, -3.5], "optB88-vdW": [0.0, -0.2, -0.9, -1.5], "HSE06-D3(BJ)": [-1.0, -2.0, -2.7, -3.2], "ωB97M-V": [-0.6, -1.6, -2.4, -2.9], "spread": [1.6, 2.3, 2.2, 2.0]}, "log10_rate_per_site_per_second": {"r²SCAN+rVV10": [3.4, 2.3, 1.6, 1.1], "rev-vdW-DF2": [2.8, 1.8, 1.2, 0.7], "optB88-vdW": [4.4, 4.1, 3.4, 2.7], "HSE06-D3(BJ)": [3.3, 2.3, 1.6, 1.1], "ωB97M-V": [3.8, 2.7, 1.9, 1.4], "spread": [1.6, 2.3, 2.2, 2.0]}}]}, "run_times": ["placing of the adsorbate's starts, by geometry alone: 4 s on 4 vCPUs (AMD EPYC).", "relaxations with a learned potential, and not DFT, 2 runs (123 atoms): 2 to 45 s each on one shared H100.", "anneals by molecular dynamics, and relaxations with a learned potential, and not DFT, 2 runs (113 to 123 atoms): 33 to 68 s each on one shared H100.", "search for poses with the learned potential PET-MAD-S 1.6.0 and D3 (123 atoms): 1,919 s on 16 vCPUs (AMD EPYC).", "r²SCAN+rVV10 relaxation, with the learned potential PET-MAD choosing the steps, 14 runs (101 to 123 atoms): 32 to 87 s each on 16 vCPUs (AMD EPYC, Intel Xeon).", "r²SCAN+rVV10 single point, with a search for lower electronic states, 15 runs (101 to 123 atoms): 43 to 284 s each on 16 vCPUs (AMD EPYC, Intel Xeon).", "r²SCAN+rVV10 relaxation of a molecule in the DFT code, with the learned potential PET-MAD choosing the steps, 2 runs (10 to 22 atoms): 18 to 37 s each on 8 vCPUs (AMD EPYC).", "r²SCAN+rVV10 single point of a molecule in the DFT code, with a search for lower electronic states, 2 runs (10 to 22 atoms): 20 to 38 s each on 8 vCPUs (AMD EPYC).", "search for the step's paths with the learned potential PET-MAD and D3(BJ) (123 atoms): 3,555 s on 16 vCPUs (AMD EPYC).", "first guesses at the step's saddles with the learned potential PET-MAD and D3(BJ) (123 atoms): 548 s on 16 vCPUs (AMD EPYC).", "searches for saddles and their ends with a learned potential, and not DFT, 3 runs (123 atoms): 39 to 219 s each on one shared H100.", "turning groups about their bonds, with no energies: 2 s on 4 vCPUs (AMD EPYC).", "checks of the proposed structures with the learned potential PET-MAD and D3(BJ) (123 atoms): 217 s on 8 vCPUs (AMD EPYC).", "r²SCAN+rVV10 search for saddles and their ends in the DFT code, with the learned potential PET-MAD choosing the steps (123 atoms): 3,351 s on 16 vCPUs (AMD EPYC).", "rev-vdW-DF2 single point, with a search for lower electronic states, 6 runs (101 to 123 atoms): 30 to 58 s each on 16 vCPUs (AMD EPYC, Intel Xeon).", "optB88-vdW single point, with a search for lower electronic states, 6 runs (101 to 123 atoms): 28 to 65 s each on 16 vCPUs (AMD EPYC, Intel Xeon).", "HSE06-D3(BJ) single point, with a search for lower electronic states, 3 runs (101 to 123 atoms): 13 to 17 s each on one H200.", "ωB97M-V single point, with a search for lower electronic states, 3 runs (101 to 123 atoms): 25 to 36 s each on one H200.", "rev-vdW-DF2 single point of a molecule in the DFT code, with a search for lower electronic states, 2 runs (10 to 22 atoms): 18 to 22 s each on 8 vCPUs (AMD EPYC).", "optB88-vdW single point of a molecule in the DFT code, with a search for lower electronic states, 2 runs (10 to 22 atoms): 15 to 22 s each on 8 vCPUs (AMD EPYC).", "HSE06-D3(BJ) single point of a molecule in the DFT code, with a search for lower electronic states (22 atoms): 11 s on one H200.", "ωB97M-V single point of a molecule in the DFT code, with a search for lower electronic states (22 atoms): 17 s on one H200.", "HSE06-D3(BJ) single point of a molecule in the DFT code, with a search for lower electronic states (10 atoms): 22 s on 8 vCPUs (AMD EPYC).", "ωB97M-V single point of a molecule in the DFT code, with a search for lower electronic states (10 atoms): 41 s on 8 vCPUs (AMD EPYC).", "rev-vdW-DF2 single points on 6 structures in the DFT code, with a search for lower electronic states (123 atoms): 220 s on 16 vCPUs (AMD EPYC).", "optB88-vdW single points on 6 structures in the DFT code, with a search for lower electronic states (123 atoms): 203 s on 16 vCPUs (AMD EPYC).", "HSE06-D3(BJ) single points on 6 structures in the DFT code, with a search for lower electronic states (123 atoms): 104 s on one H200.", "ωB97M-V single points on 6 structures in the DFT code, with a search for lower electronic states (123 atoms): 169 s on one H200.", "r²SCAN+rVV10 force constants by finite differences in the DFT code, 15 runs (101 to 123 atoms): 53 to 2,263 s each on 16 vCPUs (AMD EPYC, Intel Xeon).", "r²SCAN+rVV10 force constants by finite differences in the DFT code, 2 runs (10 to 22 atoms): 403 to 930 s each on 8 vCPUs (AMD EPYC, Intel Xeon).", "HSE06-D3(BJ) single point, with a search for lower electronic states, 3 runs (113 to 123 atoms): 158 to 249 s each on 16 vCPUs (AMD EPYC, Intel Xeon).", "ωB97M-V single point, with a search for lower electronic states, 3 runs (113 to 123 atoms): 423 to 787 s each on 16 vCPUs (AMD EPYC, Intel Xeon)."]}